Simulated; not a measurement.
{"formula": "KGd2CuSe4", "space_group": "Cmcm", "property": "lattice thermal conductivity", "of": {"temperature_K": 600}, "method": {"name": "the phonons' Boltzmann equation with three-phonon, four-phonon and isotope scattering but none by spins, and wave-like tunnelling between branches, on forces from r²SCAN+rVV10", "program": "The DFT code, phono3py 4.13 and FourPhonon 1.3, with our own scripts for the force constants", "known_error": "In our tests near 300 K, some in PBEsol, crystals that were too anharmonic for this method or had imaginary modes came out at 0.3 to 4 times the measured value."}, "notes": ["The crystal is taken as perfectly ordered, and any mixing of its elements on one kind of site, as in a solid solution, would usually lower the conductivity, and greatly if their masses differ widely.", "The forces are those of the antiferromagnetic state that was calculated, at 0 K. Heat that the spins carry is left out, and so is their scattering of phonons. That scattering would lower the lattice's part, above all where the spins are disordered. In our test at 300 K, MnF₂, MnO and MnTe, and NiO and Fe₂O₃ with a U, came out at 0.7 to 1.4 times their measured conductivities, but Cr₂O₃ at 3.4 times.", "An element's sites are numbered in the order in which the structure lists them.", "Wavevectors q are in the reciprocal axes of the conventional cell.", "The remaining notes are on the crystal's structure and ground state.", "r²SCAN+rVV10 can choose the wrong magnetic order, or give one to a crystal that really has none."], "caution": "Some of these results are doubtful; see the notes after them.", "structure": {"cell": {"a": 4.115, "b": 13.994, "c": 14.285}, "sites": [["K", "4c", 0, 0.1108, 0.25], ["Gd", "8f", 0, 0.3652, 0.0639], ["Cu", "4c", 0, 0.8402, 0.25], ["Se", "4a", 0, 0, 0], ["Se", "4c", 0, 0.4357, 0.25], ["Se", "8f", 0, 0.2664, 0.6143]], "relaxed_in": "r²SCAN+rVV10", "starting_structure": "a calculated one from the Materials Project"}, "values": {"conductivity_W_per_m_K": null}, "ground_state": {"method": "r²SCAN+rVV10", "program": "dft", "energy_above_hull_meV_per_atom": 0, "magnetic_order": "antiferromagnetic"}, "notes_on_the_results": {"notes": ["The conductivity isn't settled, since in displacements as large as thermal motion's at 600 K the cubic forces are 30.0% of the harmonic ones, and we trust force constants of the lattice at rest only up to 30%. Its phonons' widths are on average 4.9% of their frequencies. The fitted force constants give no imaginary phonon.", "The solution itself came to 1.05 W/(m K), as a mean over directions. That and the figures below may be far off, and count as no values. In our tests, crystals that were too anharmonic mostly came out at 0.4 to 0.9 times their measured conductivities, but CuI at 4 times. The force constants were fitted to the forces in 86 randomly displaced supercells, with Born charges found by perturbation theory with PBEsol, on the crystal as relaxed in that.", "By direction, the solution came to 1.48 W/(m K) along a, 0.80 along b and 0.87 along c.", "The heat capacity is 1.60 MJ/(m³ K). In displacements as large as classical thermal motion's, the cubic forces are 30% of the harmonic ones. The strongest bonds set that figure, which says little of a loosely held atom. Over all the modes, most of which carry little heat, the phonons' widths are on average 4.9% of their frequencies, and would be 2.8% without four-phonon scattering. Four-phonon collisions make 22% of the scattering of those that carry the heat.", "Half of the heat is carried by phonons below 36 cm⁻¹, and nine tenths below 92, in a spectrum that reaches 215. Half is carried by free paths of over 14 nm, in modes that hold 0.90% of the heat capacity. Half is carried by phonons that are faster than 1.8 km/s, and half by those that live longer than 6.7 ps. These medians follow whichever modes still carry the heat, so more scattering can raise them.", "By frequency, in steps of 20 cm⁻¹ from zero, the shares of the heat are 26, 30, 22, 10, 5, 2 and 2%, with 4% above 140. By branch, counted from the lowest at each wavevector, the first 6 carry 23, 22, 16, 9, 7 and 2%, and the other 42 together 21%.", "These are the 8 modes with the largest shares of the heat on this mesh of 750 wavevectors, each with its number of equivalent wavevectors, its frequency, speed and lifetime, and their joint share: branch 3 at q = (0, 1/5, 0), ×2, 16 cm⁻¹, 3.4 km/s, 63 ps, 3.9%; branch 2 at q = (1/15, 1/5, 0), ×4, 15 cm⁻¹, 2.1 km/s, 62 ps, 2.7%; branch 3 at q = (0, 0, 1/5), ×2, 18 cm⁻¹, 3.5 km/s, 35 ps, 2.3%; branch 1 at q = (0, 1/5, 1/5), ×4, 13 cm⁻¹, 1.8 km/s, 67 ps, 2.1%; branch 2 at q = (1/15, 0, 1/5), ×4, 17 cm⁻¹, 2.3 km/s, 38 ps, 2.0%; branch 3 at q = (1/15, 0, 0), ×2, 22 cm⁻¹, 4.1 km/s, 18 ps, 2.0%; branch 2 at q = (1/15, 1/5, 1/5), ×8, 20 cm⁻¹, 2.2 km/s, 21 ps, 1.8%; branch 1 at q = (1/15, 1/5, 1/5), ×8, 17 cm⁻¹, 2.0 km/s, 24 ps, 1.7%. The modes nearest Γ also stand for the longer waves that the mesh misses, so their shares, and those of the lowest frequencies, depend on the mesh. The four-phonon rates are sampled at random, so the lifetime and share of a mode that is scattered mostly that way can be far off.", "It would be 30% higher without four-phonon scattering, the same with one isotope of each element, and 1% lower by relaxation times, which treat every collision as resisting the flow. Tunnelling between modes gives 18% of it, or 0.18 W/(m K), which is left out of the shares of the heat above. Our own correction for the longest sound waves, which phono3py's mesh samples poorly, gives 9% of the conductivity. In grains of 100 nm, whose walls scatter every phonon, it is 0.87 W/(m K), or 83% as much. That includes 0.19 W/(m K) of tunnelling, which was calculated again with the walls' scattering added to the modes' widths. Of the heat in those grains, tunnelling aside, half is carried below 42 cm⁻¹ and nine tenths below 100, and the lowest three branches carry 53%. With tunnelling, the conductivity within such a grain is 1.28 W/(m K) along a, 0.61 along b and 0.71 along c. Tunnelling isn't calculated again for the mean values without four-phonon scattering and with one isotope of each element, but is held at 0.18 W/(m K).", "By the fitted force constants, the lowest optical mode at Γ is 25 cm⁻¹, moving the atoms mostly along b, with 46% of its kinetic energy on Se (23% on Se1 and 21% on Se3) and 44% on Gd; and the lowest mode of the waves that double the cell, at q = (0, 0, 1/2), is 18 cm⁻¹, moving the atoms mostly along b, with 45% of its kinetic energy on Gd and 43% on Se (21% on Se3 and 15% on Se1). Under 40 cm⁻¹ the fit can be off by tens of cm⁻¹, and can hide a weak instability. A mode can be low because its atoms are heavy, so these shares needn't show which atom is held most loosely.", "At 600 K its phonons are strongly damped. Heat then also shifts their frequencies, which is left out, and can change the value by a third or more.", "A separate calculation of its harmonic spectrum, by frozen waves, found no imaginary mode at its own wavevectors.", "The remaining notes are on the crystal's structure and ground state.", "At its size, the gap in r²SCAN+rVV10 is typically 20 to 40% too narrow, by our tests, and can be under half the real one."]}, "run_times": {"this_property": ["Drawing of randomly displaced supercells: 2 s on 4 vCPUs (AMD EPYC).", "r²SCAN+rVV10 single point, 90 runs (spin-polarised): from 23 s (48 atoms, 4 k-points) to 3.6 min (80 atoms, 16 k-points) on 16 vCPUs, summing to 99 min.", "PBEsol single point, 2 runs (16 atoms, spin-polarised): 28 s (24 k-points) and 60 s (96 k-points) on 4 vCPUs (AMD EPYC).", "PBEsol relaxation (16 atoms, 48 k-points, spin-polarised, 5 steps): 30 s on 16 vCPUs (AMD EPYC).", "PBEsol single point with band energies, 2 runs (16 atoms, 96 k-points, spin-polarised): 27 s (bands at 15 k-points) and 49 s (bands at 84 k-points) on 16 vCPUs (AMD EPYC).", "PBEsol DFPT permittivity and Born charges with their ground state (16 atoms, 80 k-points, further k-points of its own for the field's response, spin-polarised): 4.8 min on 16 vCPUs (AMD EPYC).", "phono3py and FourPhonon, phonon Boltzmann transport with three-phonon scattering and randomly sampled four-phonon processes, after a fit of force constants to given forces (16 atoms, 750 three-phonon q-points): 6.8 min on 16 vCPUs (AMD EPYC).", "Together these used 30 vCPU-hours."]}}